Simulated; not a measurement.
{"material": "amorphous Hf₀.₆Al₀.₄O₁.₈ on GaSb", "family": "amorphous insulators on silicon, germanium and other cubic channels", "design": {"channel": "GaSb", "host": "Hf", "guest": "Al", "share": 0.4, "nitrogen": 0}, "what": "one periodic stack of amorphous Hf₀.₆Al₀.₄O₁.₈ and GaSb(001), with two interfaces", "formula": "Al24Ga48Hf36O120Sb40", "method": "A stack is periodic, with two abrupt interfaces on GaSb(001), and has no native oxide, interlayer, hydrogen or fixed charge. Both of the channel's faces end in Ga. The insulator has just enough extra anions to take the electrons of the faces' cut bonds. The insulator was melted and quenched between the faces by the learned potential PET-MAD, with every mass set to 25 u, under restraints that keep the channel whole, its back bonds free of anions, the anions apart and the film unpolarised. Then r²SCAN relaxed it for up to about eight steps at one k-point, with the channel's inner planes held, and lined up the two sides by the potentials at their atoms. The insulator's edges are medians over 6 cells of the glass alone, which PET-MAD quenched and r²SCAN relaxed. They are from PBE0 with 1/ε∞ of exact exchange, in one snapshot of PET-MAD's zero-point and 300 K vibrations. The channel's edges are HSE06's at r²SCAN's lattice, with the valence edge raised as spin–orbit coupling raises r²SCAN's. The code is our DFT code, but for the channel's lattice and spin–orbit shift and the glass's ε∞, which are VASP's.", "check_against_measurements": {"summary": "This method failed its check, against internal photoemission from one group on 12 channels and photoemission from seven groups on silicon. Between channels, a change in the insulator's conduction edge over the channel's valence edge was 0.68 eV off (root mean square), where 0.5 was allowed and predicting no change gives 0.70. A change of insulator was 0.69 eV off for electrons, against 0.64, and 0.87 for holes, against 0.92. Without silica, both were about twice as far off as predicting no change. Against internal photoemission, the conduction edges of insulators other than silica lay 0.5 eV too low on silicon, on average, and 0.5 eV too high on germanium. Barriers for holes were 0.7 eV too high on average, and Al₂O₃'s and HfO₂'s on silicon 0.9 to 2.3 eV too high. Nine of the alloy channels weren't compared, SiGe among them. The channel's gap, which the barrier for electrons subtracts, is unchecked, as are the density, the permittivity and the bonds.", "properties": {}}, "caveats": ["The potential feels no long-range field, and it sets where the ions near the interface end up, and so the interface's dipole. Melting eight pairs again in r²SCAN moved their mean barriers by up to 0.7 eV, and the standard errors leave that out.", "A stack has a gap if r²SCAN gives it over 0.3 eV at its one k-point. The others are averaged in, and the mean is unsound if they are the majority.", "By our own rule, a cell is partly crystallised if its cations' strongest Bragg peak is over half a perfect crystal's. Glassy ones have 0.15 to 0.4 of it, and some lie between.", "The hybrid's gaps of these glasses can miss those of real films by about 2 eV either way. Silica's is 9.9 eV against a measured 8.9 (Afanas'ev and Stesmans, 2000)."], "this_stack": {"electron_barrier_ev": 2.828, "hole_barrier_ev": 3.236, "r2scan_gap_at_one_k_point_ev": 1.178}, "mean_of_all_stacks": {"electron_barrier_ev": 2.454, "hole_barrier_ev": 3.611, "percent_with_a_gap": 90.0}, "partly_crystallised": false, "strongest_bragg_peak_of_the_cations": 0.16, "mean_atom_of_the_channel_faces": {"bonds_to_insulator_anions": 1.875, "bonds_to_insulator_cations": 0.25, "bonds_along_the_face": 0.0, "share_with_under_four_bonds": 0.125}, "largest_force_left_ev_angstrom": 0.062, "quench_ps": 13.8, "structure_from_learned_potential": {"lattice_angstrom": [[12.272, 0.0, 0.0], [0.0, 12.272, 0.0], [0.0, 0.0, 35.077]], "sites_fractional": [["Ga", 0.0049, 0.0102, 0.4347], ["Ga", 0.2117, 0.2251, 0.4369], ["Ga", 0.9771, 0.4802, 0.4438], ["Ga", 0.2827, 0.7801, 0.4317], ["Ga", 0.4815, 0.9943, 0.447], ["Ga", 0.7596, 0.2758, 0.4366], ["Ga", 0.5304, 0.523, 0.4439], ["Ga", 0.7367, 0.7411, 0.4327], ["Sb", 0.1178, 0.3793, 0.3958], ["Sb", 0.3696, 0.1223, 0.3984], ["Sb", 0.1245, 0.876, 0.3936], ["Sb", 0.3823, 0.6209, 0.3951], ["Sb", 0.6189, 0.3808, 0.3947], ["Sb", 0.8642, 0.1252, 0.394], ["Sb", 0.6183, 0.8866, 0.3967], ["Sb", 0.8783, 0.6209, 0.3954], ["Ga", 0.9982, 0.2494, 0.3512], ["Ga", 0.2506, 0.0021, 0.3503], ["Ga", 0.9994, 0.7463, 0.3506], ["Ga", 0.2491, 0.5, 0.3516], ["Ga", 0.4947, 0.247, 0.352], ["Ga", 0.7443, 0.9987, 0.3503], ["Ga", 0.5034, 0.752, 0.3515], ["Ga", 0.751, 0.5017, 0.3503], ["Sb", 0.125, 0.125, 0.3061], ["Sb", 0.375, 0.375, 0.3061], ["Sb", 0.125, 0.625, 0.3061], ["Sb", 0.375, 0.875, 0.3061], ["Sb", 0.625, 0.125, 0.3061], ["Sb", 0.875, 0.375, 0.3061], ["Sb", 0.625, 0.625, 0.3061], ["Sb", 0.875, 0.875, 0.3061], ["Ga", 0.0, 0.0, 0.2624], ["Ga", 0.25, 0.25, 0.2624], ["Ga", 0.0, 0.5, 0.2624], ["Ga", 0.25, 0.75, 0.2624], ["Ga", 0.5, 0.0, 0.2624], ["Ga", 0.75, 0.25, 0.2624], ["Ga", 0.5, 0.5, 0.2624], ["Ga", 0.75, 0.75, 0.2624], ["Sb", 0.125, 0.375, 0.2187], ["Sb", 0.375, 0.125, 0.2187], ["Sb", 0.125, 0.875, 0.2187], ["Sb", 0.375, 0.625, 0.2187], ["Sb", 0.625, 0.375, 0.2187], ["Sb", 0.875, 0.125, 0.2187], ["Sb", 0.625, 0.875, 0.2187], ["Sb", 0.875, 0.625, 0.2187], ["Ga", 0.0, 0.25, 0.1749], ["Ga", 0.25, 0.0, 0.1749], ["Ga", 0.0, 0.75, 0.1749], ["Ga", 0.25, 0.5, 0.1749], ["Ga", 0.5, 0.25, 0.1749], ["Ga", 0.75, 0.0, 0.1749], ["Ga", 0.5, 0.75, 0.1749], ["Ga", 0.75, 0.5, 0.1749], ["Sb", 0.125, 0.125, 0.1312], ["Sb", 0.375, 0.375, 0.1312], ["Sb", 0.125, 0.625, 0.1312], ["Sb", 0.375, 0.875, 0.1312], ["Sb", 0.625, 0.125, 0.1312], ["Sb", 0.875, 0.375, 0.1312], ["Sb", 0.625, 0.625, 0.1312], ["Sb", 0.875, 0.875, 0.1312], ["Ga", 0.9946, 0.0057, 0.0858], ["Ga", 0.2471, 0.2534, 0.0873], ["Ga", 0.9968, 0.4994, 0.0894], ["Ga", 0.2484, 0.7565, 0.0867], ["Ga", 0.5023, 0.9979, 0.0869], ["Ga", 0.7513, 0.251, 0.0874], ["Ga", 0.4944, 0.5054, 0.0865], ["Ga", 0.7421, 0.7597, 0.0878], ["Sb", 0.1231, 0.3847, 0.0456], ["Sb", 0.3811, 0.1287, 0.0444], ["Sb", 0.1405, 0.8946, 0.0403], ["Sb", 0.3728, 0.6348, 0.0426], ["Sb", 0.6197, 0.3755, 0.044], ["Sb", 0.8758, 0.1356, 0.0419], ["Sb", 0.6218, 0.8746, 0.0398], ["Sb", 0.8718, 0.6317, 0.0473], ["Ga", 0.0656, 0.2093, 0.0051], ["Ga", 0.3145, 0.977, 0.9954], ["Ga", 0.0392, 0.7251, 0.0149], ["Ga", 0.2192, 0.5395, 0.001], ["Ga", 0.5109, 0.24, 0.9973], ["Ga", 0.7204, 0.0368, 0.0016], ["Ga", 0.4919, 0.7502, 0.9928], ["Ga", 0.7497, 0.5027, 0.0059], ["O", 0.1287, 0.3545, 0.692], ["O", 0.5269, 0.4546, 0.684], ["Hf", 0.9533, 0.335, 0.6828], ["O", 0.1052, 0.1502, 0.5557], ["O", 0.2731, 0.2772, 0.9114], ["Al", 0.8942, 0.255, 0.9051], ["O", 0.1009, 0.3704, 0.5578], ["O", 0.7757, 0.5192, 0.5191], ["O", 0.2739, 0.4771, 0.9598], ["Al", 0.4311, 0.9516, 0.7252], ["O", 0.3189, 0.7622, 0.8163], ["O", 0.4707, 0.7076, 0.5954], ["O", 0.2541, 0.0062, 0.6003], ["Al", 0.6975, 0.1954, 0.6689], ["Hf", 0.0834, 0.8084, 0.6445], ["O", 0.0413, 0.9815, 0.6554], ["Al", 0.3877, 0.4261, 0.7675], ["Hf", 0.3914, 0.7765, 0.509], ["O", 0.5407, 0.6604, 0.9559], ["O", 0.4224, 0.8798, 0.9739], ["Hf", 0.6695, 0.6497, 0.5059], ["O", 0.3379, 0.8527, 0.7446], ["O", 0.8335, 0.3668, 0.8771], ["O", 0.0854, 0.1418, 0.4427], ["Hf", 0.712, 0.4123, 0.9124], ["Hf", 0.5542, 0.5161, 0.8331], ["Al", 0.2948, 0.1351, 0.6132], ["Al", 0.3251, 0.8845, 0.5925], ["Hf", 0.7659, 0.8072, 0.6759], ["Al", 0.5163, 0.4205, 0.5362], ["O", 0.9297, 0.7796, 0.657], ["Hf", 0.0787, 0.0335, 0.6031], ["O", 0.6274, 0.0702, 0.6428], ["Al", 0.8788, 0.8883, 0.7639], ["O", 0.0202, 0.8991, 0.7726], ["O", 0.4628, 0.4855, 0.5789], ["O", 0.5241, 0.3862, 0.7668], ["Al", 0.5009, 0.0065, 0.642], ["Hf", 0.4368, 0.2903, 0.8955], ["O", 0.8553, 0.3679, 0.5702], ["Al", 0.7624, 0.5033, 0.6716], ["O", 0.9243, 0.5536, 0.7858], ["O", 0.6649, 0.1635, 0.8223], ["O", 0.1811, 0.0705, 0.882], ["O", 0.0853, 0.877, 0.5932], ["Hf", 0.197, 0.5796, 0.5088], ["O", 0.725, 0.5126, 0.7223], ["O", 0.9396, 0.1895, 0.662], ["O", 0.7582, 0.4974, 0.9561], ["O", 0.1636, 0.1711, 0.6319], ["Al", 0.3016, 0.0592, 0.8534], ["O", 0.6768, 0.4972, 0.6275], ["O", 0.6273, 0.5417, 0.8902], ["Hf", 0.5328, 0.0722, 0.836], ["Hf", 0.7717, 0.5241, 0.5792], ["O", 0.4665, 0.913, 0.6048], ["O", 0.1001, 0.4713, 0.757], ["O", 0.9879, 0.0041, 0.487], ["O", 0.8039, 0.1646, 0.8797], ["O", 0.413, 0.5467, 0.7935], ["Al", 0.0471, 0.6065, 0.7569], ["O", 0.5339, 0.3197, 0.6201], ["O", 0.7716, 0.1267, 0.7059], ["O", 0.4479, 0.405, 0.8585], ["O", 0.9084, 0.4897, 0.6683], ["Hf", 0.6318, 0.3732, 0.7202], ["O", 0.4491, 0.9123, 0.6768], ["Al", 0.2904, 0.3412, 0.9571], ["O", 0.2332, 0.4805, 0.6164], ["Al", 0.463, 0.2516, 0.658], ["Hf", 0.9617, 0.3903, 0.7876], ["O", 0.252, 0.7109, 0.4779], ["O", 0.0114, 0.1018, 0.8175], ["O", 0.7407, 0.2208, 0.6199], ["O", 0.9523, 0.6521, 0.7231], ["O", 0.3432, 0.3197, 0.6687], ["O", 0.3209, 0.4914, 0.726], ["O", 0.3029, 0.2612, 0.5888], ["O", 0.0647, 0.5323, 0.4815], ["O", 0.5712, 0.2389, 0.6902], ["O", 0.3826, 0.0189, 0.8115], ["O", 0.3517, 0.6364, 0.5347], ["O", 0.6191, 0.7912, 0.6425], ["O", 0.4907, 0.6558, 0.8596], ["O", 0.1866, 0.0301, 0.7626], ["Hf", 0.6988, 0.1367, 0.9254], ["Hf", 0.4555, 0.9531, 0.9205], ["O", 0.581, 0.9171, 0.827], ["O", 0.5312, 0.0727, 0.4862], ["Al", 0.5507, 0.6659, 0.9067], ["O", 0.4151, 0.143, 0.8726], ["O", 0.0715, 0.0927, 0.9729], ["O", 0.0338, 0.3654, 0.6249], ["O", 0.6943, 0.929, 0.5745], ["O", 0.935, 0.3179, 0.7383], ["Hf", 0.6463, 0.8582, 0.7742], ["O", 0.8614, 0.3814, 0.46], ["O", 0.4218, 0.5734, 0.643], ["Hf", 0.7542, 0.0547, 0.6012], ["O", 0.4285, 0.6796, 0.706], ["O", 0.4736, 0.1961, 0.7984], ["Hf", 0.4528, 0.7587, 0.6524], ["Al", 0.2017, 0.4004, 0.732], ["O", 0.8093, 0.9645, 0.6458], ["Al", 0.7612, 0.2648, 0.8433], ["O", 0.0335, 0.2238, 0.9033], ["Hf", 0.8068, 0.1473, 0.7629], ["O", 0.1541, 0.8379, 0.6941], ["O", 0.3235, 0.8686, 0.544], ["O", 0.7726, 0.7493, 0.4833], ["O", 0.643, 0.1585, 0.5578], ["Al", 0.5908, 0.2783, 0.7961], ["O", 0.2827, 0.4439, 0.514], ["O", 0.2938, 0.7686, 0.6233], ["O", 0.1641, 0.6956, 0.7612], ["O", 0.7679, 0.0184, 0.9531], ["O", 0.2904, 0.3172, 0.7618], ["Hf", 0.602, 0.8003, 0.5807], ["O", 0.3807, 0.0828, 0.7268], ["O", 0.5783, 0.0448, 0.8979], ["O", 0.1126, 0.6336, 0.9866], ["Hf", 0.0682, 0.5256, 0.6015], ["Hf", 0.9106, 0.0398, 0.6849], ["O", 0.7882, 0.6473, 0.6668], ["O", 0.8592, 0.8988, 0.7143], ["O", 0.3917, 0.8682, 0.4582], ["O", 0.0678, 0.3405, 0.8244], ["Hf", 0.0968, 0.1982, 0.848], ["O", 0.9179, 0.5721, 0.5895], ["O", 0.4323, 0.3047, 0.9579], ["O", 0.2411, 0.1698, 0.8244], ["Al", 0.576, 0.184, 0.5124], ["O", 0.6541, 0.3863, 0.5562], ["O", 0.4777, 0.2884, 0.5227], ["Hf", 0.2404, 0.3092, 0.5386], ["O", 0.4157, 0.1237, 0.6396], ["O", 0.5524, 0.7674, 0.523], ["O", 0.9227, 0.1029, 0.5894], ["O", 0.2049, 0.2495, 0.9803], ["O", 0.1618, 0.6083, 0.5637], ["O", 0.5631, 0.9527, 0.7432], ["O", 0.5128, 0.7578, 0.7869], ["Hf", 0.7814, 0.629, 0.7616], ["Hf", 0.8006, 0.3545, 0.5145], ["Hf", 0.3698, 0.6969, 0.7687], ["O", 0.6726, 0.5807, 0.7987], ["Hf", 0.0491, 0.1437, 0.5011], ["O", 0.6515, 0.3665, 0.8324], ["O", 0.6845, 0.2606, 0.7576], ["O", 0.6957, 0.756, 0.7272], ["Hf", 0.173, 0.857, 0.747], ["Al", 0.5296, 0.4674, 0.6272], ["O", 0.7583, 0.3436, 0.6815], ["Hf", 0.3381, 0.601, 0.59], ["O", 0.5436, 0.5139, 0.4981], ["Al", 0.9381, 0.6362, 0.6726], ["O", 0.6107, 0.1392, 0.9792], ["Hf", 0.2069, 0.3319, 0.6402], ["O", 0.3122, 0.0413, 0.9468], ["O", 0.6955, 0.6672, 0.5661], ["Hf", 0.327, 0.1433, 0.7738], ["O", 0.6026, 0.2868, 0.9094], ["O", 0.2048, 0.2239, 0.4916], ["O", 0.0702, 0.6335, 0.6453], ["O", 0.7999, 0.2711, 0.9427], ["Hf", 0.9796, 0.2648, 0.5793], ["O", 0.7779, 0.9898, 0.7782], ["O", 0.9324, 0.245, 0.5193], ["O", 0.8094, 0.7795, 0.7859], ["O", 0.8538, 0.2674, 0.8048], ["Al", 0.6392, 0.272, 0.5888], ["Hf", 0.453, 0.81, 0.842], ["O", 0.3651, 0.9321, 0.875], ["Al", 0.0499, 0.0427, 0.7754], ["O", 0.955, 0.0897, 0.7412], ["Hf", 0.1771, 0.1404, 0.9336], ["Al", 0.4149, 0.5417, 0.6919], ["O", 0.5209, 0.8138, 0.9015], ["O", 0.6261, 0.6386, 0.448], ["O", 0.6942, 0.2545, 0.4867]]}, "structure_after_r2scan": {"lattice_angstrom": [[12.272, 0.0, 0.0], [0.0, 12.272, 0.0], [0.0, 0.0, 35.077]], "sites_fractional": [["Ga", 0.0078, 0.005, 0.4331], ["Ga", 0.2112, 0.2193, 0.4353], ["Ga", 0.9784, 0.475, 0.4424], ["Ga", 0.2843, 0.774, 0.4297], ["Ga", 0.4835, 0.9859, 0.4446], ["Ga", 0.7639, 0.2704, 0.4347], ["Ga", 0.5328, 0.5177, 0.4425], ["Ga", 0.7363, 0.7357, 0.4313], ["Sb", 0.1191, 0.3755, 0.3951], ["Sb", 0.3699, 0.1183, 0.3979], ["Sb", 0.1272, 0.8723, 0.3926], ["Sb", 0.3846, 0.6163, 0.394], ["Sb", 0.6215, 0.3764, 0.394], ["Sb", 0.8659, 0.12, 0.3934], ["Sb", 0.6204, 0.8822, 0.3956], ["Sb", 0.8788, 0.6174, 0.3948], ["Ga", 0.9978, 0.2474, 0.3509], ["Ga", 0.2504, 0.0017, 0.3496], ["Ga", 0.9984, 0.7447, 0.3502], ["Ga", 0.2482, 0.4984, 0.3511], ["Ga", 0.4939, 0.2454, 0.3518], ["Ga", 0.7437, 0.9973, 0.3494], ["Ga", 0.5035, 0.7504, 0.3508], ["Ga", 0.7502, 0.5004, 0.3499], ["Sb", 0.125, 0.125, 0.3061], ["Sb", 0.375, 0.375, 0.3061], ["Sb", 0.125, 0.625, 0.3061], ["Sb", 0.375, 0.875, 0.3061], ["Sb", 0.625, 0.125, 0.3061], ["Sb", 0.875, 0.375, 0.3061], ["Sb", 0.625, 0.625, 0.3061], ["Sb", 0.875, 0.875, 0.3061], ["Ga", 0.0, 0.0, 0.2624], ["Ga", 0.25, 0.25, 0.2624], ["Ga", 0.0, 0.5, 0.2624], ["Ga", 0.25, 0.75, 0.2624], ["Ga", 0.5, 0.0, 0.2624], ["Ga", 0.75, 0.25, 0.2624], ["Ga", 0.5, 0.5, 0.2624], ["Ga", 0.75, 0.75, 0.2624], ["Sb", 0.125, 0.375, 0.2187], ["Sb", 0.375, 0.125, 0.2187], ["Sb", 0.125, 0.875, 0.2187], ["Sb", 0.375, 0.625, 0.2187], ["Sb", 0.625, 0.375, 0.2187], ["Sb", 0.875, 0.125, 0.2187], ["Sb", 0.625, 0.875, 0.2187], ["Sb", 0.875, 0.625, 0.2187], ["Ga", 0.0, 0.25, 0.1749], ["Ga", 0.25, 0.0, 0.1749], ["Ga", 0.0, 0.75, 0.1749], ["Ga", 0.25, 0.5, 0.1749], ["Ga", 0.5, 0.25, 0.1749], ["Ga", 0.75, 0.0, 0.1749], ["Ga", 0.5, 0.75, 0.1749], ["Ga", 0.75, 0.5, 0.1749], ["Sb", 0.125, 0.125, 0.1312], ["Sb", 0.375, 0.375, 0.1312], ["Sb", 0.125, 0.625, 0.1312], ["Sb", 0.375, 0.875, 0.1312], ["Sb", 0.625, 0.125, 0.1312], ["Sb", 0.875, 0.375, 0.1312], ["Sb", 0.625, 0.625, 0.1312], ["Sb", 0.875, 0.875, 0.1312], ["Ga", 0.9963, 0.005, 0.0852], ["Ga", 0.2487, 0.2516, 0.0868], ["Ga", 0.9985, 0.4976, 0.0889], ["Ga", 0.2505, 0.7545, 0.0863], ["Ga", 0.5036, 0.9957, 0.0864], ["Ga", 0.7541, 0.2486, 0.0869], ["Ga", 0.4955, 0.5039, 0.0865], ["Ga", 0.7445, 0.7576, 0.0873], ["Sb", 0.1245, 0.3813, 0.0443], ["Sb", 0.3819, 0.1247, 0.043], ["Sb", 0.1433, 0.8918, 0.0388], ["Sb", 0.3733, 0.6309, 0.0419], ["Sb", 0.6189, 0.3712, 0.0435], ["Sb", 0.8774, 0.1324, 0.0398], ["Sb", 0.6224, 0.8711, 0.0388], ["Sb", 0.8742, 0.63, 0.046], ["Ga", 0.0663, 0.2059, 0.0032], ["Ga", 0.3151, 0.972, 0.9939], ["Ga", 0.0429, 0.7218, 0.0133], ["Ga", 0.2218, 0.5345, 0.9999], ["Ga", 0.5139, 0.2344, 0.9962], ["Ga", 0.7215, 0.0313, 0.0003], ["Ga", 0.4933, 0.7444, 0.9918], ["Ga", 0.7511, 0.4986, 0.0065], ["O", 0.1329, 0.3391, 0.6903], ["O", 0.5319, 0.4406, 0.6806], ["Hf", 0.9573, 0.3211, 0.6802], ["O", 0.1095, 0.1462, 0.5539], ["O", 0.2751, 0.2718, 0.91], ["Al", 0.8953, 0.2469, 0.9031], ["O", 0.0976, 0.3631, 0.5563], ["O", 0.782, 0.5112, 0.5176], ["O", 0.2798, 0.4707, 0.9594], ["Al", 0.4353, 0.9417, 0.7214], ["O", 0.3307, 0.7532, 0.8122], ["O", 0.4738, 0.6956, 0.5935], ["O", 0.2608, 0.9975, 0.5953], ["Al", 0.7042, 0.182, 0.6651], ["Hf", 0.0921, 0.7957, 0.642], ["O", 0.0497, 0.9686, 0.6519], ["Al", 0.3928, 0.4146, 0.7651], ["Hf", 0.3955, 0.7645, 0.5059], ["O", 0.5411, 0.6546, 0.9545], ["O", 0.4227, 0.8738, 0.9728], ["Hf", 0.6743, 0.6403, 0.5043], ["O", 0.346, 0.839, 0.7408], ["O", 0.8327, 0.3593, 0.8759], ["O", 0.0818, 0.1404, 0.4405], ["Hf", 0.7152, 0.4041, 0.9129], ["Hf", 0.561, 0.5077, 0.8316], ["Al", 0.3012, 0.1247, 0.6098], ["Al", 0.3296, 0.8735, 0.5894], ["Hf", 0.7718, 0.7952, 0.6725], ["Al", 0.5228, 0.409, 0.5338], ["O", 0.9373, 0.7675, 0.654], ["Hf", 0.0859, 0.0213, 0.5997], ["O", 0.6337, 0.0576, 0.639], ["Al", 0.8852, 0.8809, 0.7602], ["O", 0.0258, 0.8892, 0.7693], ["O", 0.4691, 0.4738, 0.5764], ["O", 0.5274, 0.3703, 0.7618], ["Al", 0.5068, 0.9944, 0.6381], ["Hf", 0.4385, 0.2843, 0.8941], ["O", 0.8594, 0.3599, 0.5689], ["Al", 0.768, 0.4913, 0.6689], ["O", 0.9245, 0.5408, 0.7832], ["O", 0.6628, 0.159, 0.823], ["O", 0.1837, 0.0645, 0.8793], ["O", 0.0952, 0.8651, 0.5905], ["Hf", 0.1998, 0.5718, 0.5068], ["O", 0.7278, 0.5011, 0.7192], ["O", 0.9479, 0.179, 0.656], ["O", 0.7612, 0.4878, 0.9569], ["O", 0.1717, 0.1579, 0.6299], ["Al", 0.3039, 0.0532, 0.8509], ["O", 0.6816, 0.4848, 0.6251], ["O", 0.6303, 0.5331, 0.8897], ["Hf", 0.5339, 0.0661, 0.8346], ["Hf", 0.778, 0.5164, 0.5773], ["O", 0.4718, 0.9027, 0.6008], ["O", 0.0987, 0.4584, 0.7533], ["O", 0.9952, 0.9951, 0.4855], ["O", 0.8054, 0.1565, 0.878], ["O", 0.4245, 0.5355, 0.7902], ["Al", 0.0446, 0.594, 0.7543], ["O", 0.5402, 0.307, 0.6168], ["O", 0.783, 0.1178, 0.7014], ["O", 0.4522, 0.3976, 0.8567], ["O", 0.9145, 0.477, 0.6666], ["Hf", 0.6373, 0.3593, 0.7169], ["O", 0.4539, 0.9017, 0.6732], ["Al", 0.2929, 0.3345, 0.9559], ["O", 0.238, 0.4662, 0.6136], ["Al", 0.4694, 0.2388, 0.6547], ["Hf", 0.9648, 0.3793, 0.7852], ["O", 0.2554, 0.7014, 0.4753], ["O", 0.0115, 0.0974, 0.8106], ["O", 0.7485, 0.2087, 0.6166], ["O", 0.9496, 0.6389, 0.7202], ["O", 0.3502, 0.3074, 0.6657], ["O", 0.325, 0.4787, 0.7234], ["O", 0.3062, 0.2517, 0.5861], ["O", 0.0664, 0.5262, 0.48], ["O", 0.5788, 0.2258, 0.6863], ["O", 0.385, 0.0111, 0.8092], ["O", 0.3569, 0.6245, 0.5319], ["O", 0.6231, 0.7803, 0.6397], ["O", 0.4986, 0.6498, 0.8572], ["O", 0.1956, 0.0157, 0.7604], ["Hf", 0.7004, 0.1285, 0.9239], ["Hf", 0.4553, 0.9452, 0.9192], ["O", 0.5863, 0.9127, 0.8242], ["O", 0.5371, 0.0636, 0.4832], ["Al", 0.5527, 0.6581, 0.9053], ["O", 0.4155, 0.1397, 0.8698], ["O", 0.0711, 0.0895, 0.9706], ["O", 0.0393, 0.354, 0.6235], ["O", 0.6991, 0.9165, 0.5706], ["O", 0.9362, 0.2947, 0.7367], ["Hf", 0.6556, 0.8562, 0.7718], ["O", 0.8648, 0.3748, 0.4583], ["O", 0.4248, 0.5605, 0.6406], ["Hf", 0.7598, 0.0412, 0.597], ["O", 0.4384, 0.6647, 0.7037], ["O", 0.4779, 0.1848, 0.7947], ["Hf", 0.4577, 0.7461, 0.6501], ["Al", 0.2051, 0.3893, 0.7299], ["O", 0.8149, 0.9512, 0.6418], ["Al", 0.7614, 0.259, 0.8418], ["O", 0.034, 0.2149, 0.8997], ["Hf", 0.8258, 0.1462, 0.758], ["O", 0.1577, 0.8242, 0.6926], ["O", 0.3287, 0.8559, 0.541], ["O", 0.7752, 0.7406, 0.4815], ["O", 0.6511, 0.1483, 0.5545], ["Al", 0.5955, 0.2668, 0.7927], ["O", 0.2803, 0.4332, 0.512], ["O", 0.2977, 0.7613, 0.6216], ["O", 0.1565, 0.6839, 0.7597], ["O", 0.7685, 0.0104, 0.9517], ["O", 0.293, 0.3073, 0.76], ["Hf", 0.6048, 0.79, 0.578], ["O", 0.3856, 0.0728, 0.7236], ["O", 0.5771, 0.0381, 0.8968], ["O", 0.1162, 0.6292, 0.9855], ["Hf", 0.0736, 0.5131, 0.5989], ["Hf", 0.9178, 0.0267, 0.6803], ["O", 0.7937, 0.6351, 0.6626], ["O", 0.8651, 0.8886, 0.7105], ["O", 0.3943, 0.8603, 0.4557], ["O", 0.0706, 0.3314, 0.8219], ["Hf", 0.0968, 0.1866, 0.8443], ["O", 0.9237, 0.5637, 0.5884], ["O", 0.4341, 0.2955, 0.9565], ["O", 0.2408, 0.1599, 0.8208], ["Al", 0.5826, 0.1745, 0.5093], ["O", 0.66, 0.3758, 0.5538], ["O", 0.4856, 0.2782, 0.5198], ["Hf", 0.2364, 0.2995, 0.5373], ["O", 0.4223, 0.112, 0.6357], ["O", 0.5556, 0.7571, 0.521], ["O", 0.9274, 0.0864, 0.5853], ["O", 0.2044, 0.2439, 0.9784], ["O", 0.167, 0.5985, 0.562], ["O", 0.5675, 0.9413, 0.7394], ["O", 0.5275, 0.7496, 0.7852], ["Hf", 0.7835, 0.6205, 0.758], ["Hf", 0.8046, 0.3454, 0.5129], ["Hf", 0.3914, 0.6885, 0.7656], ["O", 0.6766, 0.5725, 0.7958], ["Hf", 0.0506, 0.1363, 0.4995], ["O", 0.654, 0.3604, 0.8281], ["O", 0.6916, 0.2467, 0.7547], ["O", 0.7007, 0.7462, 0.7237], ["Hf", 0.1794, 0.8403, 0.7456], ["Al", 0.5346, 0.4545, 0.6248], ["O", 0.7663, 0.3314, 0.6786], ["Hf", 0.3435, 0.5872, 0.5871], ["O", 0.5504, 0.5042, 0.4962], ["Al", 0.9435, 0.6244, 0.6693], ["O", 0.6129, 0.1335, 0.9778], ["Hf", 0.2121, 0.3186, 0.6386], ["O", 0.3115, 0.0341, 0.9449], ["O", 0.6996, 0.6579, 0.5644], ["Hf", 0.3312, 0.1323, 0.7709], ["O", 0.6048, 0.2799, 0.908], ["O", 0.2058, 0.2151, 0.4897], ["O", 0.0772, 0.6203, 0.6433], ["O", 0.8027, 0.2621, 0.9413], ["Hf", 0.9791, 0.2535, 0.5791], ["O", 0.7887, 0.9876, 0.7738], ["O", 0.9326, 0.2343, 0.518], ["O", 0.813, 0.7735, 0.7821], ["O", 0.8549, 0.2623, 0.8033], ["Al", 0.6462, 0.2607, 0.5859], ["Hf", 0.4594, 0.8042, 0.8399], ["O", 0.3701, 0.9271, 0.8723], ["Al", 0.0586, 0.031, 0.7706], ["O", 0.9689, 0.0764, 0.7347], ["Hf", 0.1773, 0.1357, 0.9312], ["Al", 0.42, 0.5273, 0.6893], ["O", 0.5213, 0.8062, 0.9], ["O", 0.6248, 0.6358, 0.4465], ["O", 0.6991, 0.2467, 0.4842]]}, "definitions": "The barrier for holes is the channel's valence edge less the insulator's, and that for electrons is the insulator's conduction edge less the channel's. By our own rule, the glass's valence edge passes over one filled level for every 20 anions, which in oxides usually puts it 0.2 to 0.7 eV under the highest, and with nitrogen can put it further. Its conduction edge passes over up to as many empty levels that are spread over fewer than ten atoms.", "run_times": ["r²SCAN and HSE06 on the channel's crystal in our DFT code (8 atoms): 64 s on 16 vCPUs (AMD EPYC).", "melt, quench and vibrations of the glass with PET-MAD, 6 runs (112 atoms): 1,629 to 2,533 s each on 4 vCPUs (AMD EPYC).", "r²SCAN relaxation of the glass in our DFT code, 6 runs (112 atoms): 223 to 724 s each on 16 vCPUs (AMD EPYC, Intel Xeon).", "levels of the glass in our DFT code, once with HSE06 and twice with dielectric-dependent PBE0, 6 runs (112 atoms): 414 to 774 s each on 16 vCPUs (AMD EPYC, Intel Xeon).", "melt and quench of the insulator on the channel with PET-MAD, 10 runs (268 atoms): 626 to 1,908 s each on 16 vCPUs (AMD EPYC, Intel Xeon).", "r²SCAN relaxation of the stack in our DFT code, 10 runs (268 atoms): 408 to 962 s each on 16 vCPUs (AMD EPYC, Intel Xeon)."]}